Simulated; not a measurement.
{"property": "hyperfine couplings of a paramagnetic defect, as ESR and ENDOR would see them", "host": "zinc-blende GaAs", "formula": "GaAs", "defect": "Cu on a site of Ga next to Mg on a site of Ga", "symbol": "Cu_Ga–Mg_Ga", "charge": -1, "spin_S": "1", "method": "HSE06 in the plane-wave PAW program VASP 6.6.1 (a patched build), in a supercell at a fixed spin. The starting structure and the spin came from an earlier search over sites, shapes and spins, in r²SCAN and HSE06 in our DFT code.", "no_result": "Its calculation didn't finish. So it has no couplings here, which says nothing of the real defect's.", "run_times": ["an HSE06 relaxation and hyperfine couplings in VASP, with no result as it passed its time limit: 60,004 s on 32 vCPUs (Intel Xeon)."]}